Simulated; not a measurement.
{"formula": "HgCdTeSe", "space_group": "R3m", "property": "Seebeck coefficient against doping and temperature", "of": {"carriers": "electrons"}, "method": {"name": "Boltzmann equation at a constant relaxation time, on r²SCAN's bands with spin–orbit coupling and without rVV10", "program": "The DFT code and BoltzTraP2 26.3.1", "known_error": "In our tests on six undoped semimetals at 300 K, it had the wrong sign in four, and missed the measured coefficients by 9 to 177 μV/K. In later tests with the DFT code on ScAs and WSi₂, whose bands overlap by over 1 eV, it had the right signs, and missed their small coefficients by up to 7 μV/K. In our tests on 18 doped crystals with gaps under 1 eV in r²SCAN, it missed 76 measured coefficients by 24 μV/K in the median, and nine in ten by under 100."}, "notes": ["BoltzTraP2 interpolated the bands from 165 k-points that symmetry leaves distinct, and misses further points near the edges by about 1 meV.", "Each mass is that of one parabolic band with as many electrons and the same conductivity or Seebeck coefficient. Those are of the electrons alone, and count the undoped crystal's own among them.", "The values without an axis are for grains of all orientations side by side.", "While one sign of carrier conducts, the coefficient depends on how the relaxation time changes with energy, and not on its length. The second set of values has scattering in proportion to the density of states, which in doped crystals missed measurements by more, nearly always falling short, and sometimes had the wrong sign. Among undoped semimetals it had the measured sign in CoSi, NbP, NbAs, TaAs and ScAs, but on r²SCAN's bands not in Fe₂VAl.", "Doping only moves the Fermi level in the static crystal's bands, which is crude at 10²¹ per cm³. Phonon drag and polarons are left out, and whether the crystal can be so doped or so heated isn't calculated."], "caution": "Some of these results are doubtful; see the notes after them.", "structure": {"cell": {"a": 4.474, "c": 21.856}, "sites": [["Hg", "3a", 0, 0, 0], ["Cd", "3a", 0, 0, 0.4892], ["Te", "3a", 0, 0, 0.6189], ["Se", "3a", 0, 0, 0.122]], "relaxed_in": "r²SCAN+rVV10", "starting_structure": "a calculated one from the Alexandria database"}, "values": {"net_doping_per_cm3": [1e+18, 1e+19, 1e+20, 1e+21], "seebeck_coefficient_microvolt_per_K": {"300 K": [-59, -55, null, null], "600 K": [-43, -86, -42, null], "900 K": [-45, -78, -63, null]}, "seebeck_coefficient_with_scattering_by_density_of_states_microvolt_per_K": {"300 K": [-80, -18, null, null], "600 K": [-75, -43, -2, null], "900 K": [-68, -53, -4, null]}, "seebeck_coefficient_by_axis_microvolt_per_K": {"a": {"300 K": [-51, -51, null, null], "600 K": [-24, -77, -41, null], "900 K": [-19, -60, -62, null]}, "c": {"300 K": [-97, -67, null, null], "600 K": [-115, -113, -44, null], "900 K": [-128, -128, -65, null]}}, "conductivity_over_relaxation_time_1e18_per_ohm_m_s": {"300 K": [0.71, 2.5, null, null], "600 K": [1.6, 2.6, 13, null], "900 K": [2.9, 3.4, 12, null]}, "conductivity_over_relaxation_time_by_axis_1e18_per_ohm_m_s": {"a": {"300 K": [0.87, 2.8, null, null], "600 K": [1.9, 2.9, 13, null], "900 K": [3.3, 3.8, 13, null]}, "c": {"300 K": [0.38, 1.9, null, null], "600 K": [1.1, 2.0, 12, null], "900 K": [2.0, 2.6, 12, null]}}, "undoped_seebeck_coefficient_microvolt_per_K": {"300 K": -18, "600 K": -32, "900 K": -40}, "undoped_seebeck_coefficient_with_scattering_by_density_of_states_microvolt_per_K": {"300 K": -85, "600 K": -78, "900 K": -70}, "undoped_seebeck_coefficient_by_axis_microvolt_per_K": {"a": {"300 K": -11, "600 K": -11, "900 K": -14}, "c": {"300 K": -55, "600 K": -110, "900 K": -127}}, "undoped_conductivity_over_relaxation_time_1e18_per_ohm_m_s": {"300 K": 0.63, "600 K": 1.6, "900 K": 2.8}, "undoped_conductivity_over_relaxation_time_by_axis_1e18_per_ohm_m_s": {"a": {"300 K": 0.78, "600 K": 1.9, "900 K": 3.3}, "c": {"300 K": 0.32, "600 K": 0.99, "900 K": 1.9}}, "undoped_carriers_of_each_sign_per_cm3": {"300 K": 1.2e+18, "600 K": 4.6e+18, "900 K": 1e+19}, "fermi_level_above_the_conduction_band_bottom_eV": {"300 K": [0.04, 0.16, null, null], "600 K": [0.07, 0.15, 0.52, null], "900 K": [0.11, 0.16, 0.5, null]}, "conductivity_mass_in_electron_masses": {"300 K": [0.084, 0.11, null, null], "600 K": [0.11, 0.12, 0.22, null], "900 K": [0.14, 0.14, 0.23, null]}, "seebeck_mass_in_electron_masses": {"300 K": [0.085, 0.087, null, null], "600 K": [0.09, 0.095, 0.15, null], "900 K": [0.1, 0.11, 0.15, null]}, "highest_power_factor_over_relaxation_time_1e10_W_per_m_K2_s": {"300 K": 0.84, "600 K": 2.4, "900 K": 4.9}, "doping_at_that_power_factor_per_cm3": {"300 K": 5e+18, "600 K": 3e+19, "900 K": 7e+19}, "seebeck_coefficient_at_that_power_factor_microvolt_per_K": {"300 K": -74, "600 K": -69, "900 K": -70}, "overlap_of_these_bands_eV": 0.02}, "ground_state": {"method": "r²SCAN+rVV10", "program": "dft", "energy_above_hull_meV_per_atom": 41, "magnetic_order": "none"}, "notes_on_the_results": {"notes": ["The undoped crystal's own electrons and holes change the coefficient by 10 μV/K or more up to 10¹⁸ per cm³ at 300 K, up to 10¹⁹ at 600 K and up to 10¹⁹ at 900 K, and the second set's often at heavier doping and lower temperature too. Those values hang on the overlap, and on giving electrons and holes the same relaxation time. r²SCAN can close a real gap. HSE06 gives these bands a gap of 0.10 eV.", "The bands have an overlap of 0.02 eV, against a gap or overlap of under 0.05 eV without spin–orbit coupling. A narrow gap or an overlap can change much with the method, and these results with it.", "Within 0.3 eV of their bottom, the conduction bands have minima at Γ (one valley).", "If the real crystal has a gap, even HSE06 may leave it too narrow or closed, since the structure was relaxed without one, which can move the bonds that set it.", "The undoped values hang on the overlap, and the coefficient above all on the assumption that electrons and holes have the same relaxation time.", "A null Seebeck coefficient at one doping is where the Fermi level would lie over 0.5 eV beyond the overlap, which wasn't calculated.", "The highest power factor is sought among the dopings of 10¹⁷ to 10²¹ per cm³ that give the coefficient the carriers' own sign, and leave the Fermi level within 0.5 eV of the overlap. At 300, 600 and 900 K its coefficient is under 100 μV/K in size, so the carriers' own conduction of heat would leave a poor thermoelectric.", "The remaining notes are on the crystal's structure and ground state.", "The ground state's bands, in r²SCAN+rVV10, touch or overlap only slightly, and that functional can close a real gap."]}, "run_times": {"this_property": ["r²SCAN single point, 2 runs (4 atoms): 7 s (108 k-points) and 29 s (1,728 k-points) on 4 vCPUs (AMD EPYC).", "r²SCAN single point with band energies, 2 runs (4 atoms, 392 k-points): 11 s (bands at 3 k-points) and 26 s (bands at 180 k-points) on 4 vCPUs (AMD EPYC).", "r²SCAN single point with band energies (4 atoms, 392 k-points, bands at 663 k-points): 16 s on 16 vCPUs (AMD EPYC).", "r²SCAN+SOC single point with band energies, 4 runs (4 atoms, 500 k-points): from 18 s (bands at 42 k-points) to 24 s (bands at 26 k-points) on 16 vCPUs (AMD EPYC), summing to 83 s.", "BoltzTraP2, band interpolation and Boltzmann transport (4 atoms, 8 bands, 165 irreducible k-points): 14 s on 4 vCPUs (AMD EPYC).", "BoltzTraP2, band interpolation and search for valleys (4 atoms, 8 bands, 165 irreducible k-points): 12 s on 4 vCPUs (AMD EPYC).", "Together these used 33 vCPU-minutes."]}}